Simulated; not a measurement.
{"formula": "TiTe2", "space_group": "P6_3mc", "property": "relaxed structure and formation energy", "method": {"name": "r²SCAN+rVV10", "program": "dft", "known_error": "On layered crystals in our tests, it missed measured formation enthalpies by 0.08 eV per atom and volumes by 1.9% on average. Its competing phases and elements may have used one too. Put on one zero, their energies agreed within 0.13 meV per atom in nine of ten, but about one magnetic run in fifty ended in another state."}, "notes": ["A learned potential took the relaxation's first steps, and DFT finished it. No distortion of lower symmetry was looked for, except any that an order of spins or orbitals brings, so the crystal may be unstable against one.", "The values with spin–orbit coupling rest on a further run, with no atom moved. All the others leave it out.", "The hull is built from a list of measured and predicted phases of these elements, in the same method. Most of those were relaxed by a learned potential and then loosely by DFT, which in a few left the potential's cell as it was.", "In our tests the cohesive energies of 22 transition metals missed by 0.4 eV per atom on average, and a compound carries its elements' errors in proportion.", "The states at the Fermi level are averaged over about 0.1 eV.", "A label such as Te1 counts that element's sites, in the structure's order.", "The formation energy is relative to ω-Ti (lower in r²SCAN+rVV10 than its usual form) and trigonal Te."], "values": {"formation_energy_eV_per_atom": -0.824, "energy_above_hull_meV_per_atom": 7, "cohesive_energy_eV_per_atom": 4.13, "band_gap_eV": 0.0, "states_at_fermi_level_per_eV_per_atom": 0.45, "unenhanced_sommerfeld_coefficient_mJ_per_K2_per_mol_of_atoms": 1.06, "density_g_per_cm3": 6.03, "volume_Å3_per_atom": 27.83, "magnetic_order": "none", "formation_energy_with_spin_orbit_eV_per_atom": -0.821, "band_gap_with_spin_orbit_eV": 0.0, "states_at_fermi_level_with_spin_orbit_per_eV_per_atom": 0.48, "dimensions_of_bonding": 2, "is_polar": true, "nearest_neighbours_Å": {"Ti–Te": 2.76}, "neighbours": {"Ti": "6 Te (3 at 2.76 and 3 at 2.77 Å) [TiTe₆ octahedron, angles 86 to 94°]", "Te1": "3 Ti at 2.77 Å", "Te2": "3 Ti at 2.76 Å"}, "shortest_distances_of_other_pairs_Å": {"Ti–Ti": 3.77}, "lowest_mixture_of_other_formulas": [{"formula": "Ti13Te24", "space_group": "P-1", "share_of_atoms": 0.902, "formation_energy_eV_per_atom": -0.838, "structure_is_by_analogy": true}, {"formula": "TiTe5", "space_group": "Cmcm", "share_of_atoms": 0.098, "formation_energy_eV_per_atom": -0.41, "structure_is_by_analogy": true}], "energy_above_that_mixture_meV_per_atom": -28}, "measured": ["Measured on TiTe2 (P-3m1): band gap 0 eV (metallic, no gap).", "Measured on TiTe2 (P-3m1): cohesive energy 3.84 eV per atom (heats of formation).", "Measured on TiTe2 (CdI2 type, P-3m1): density 6.26 g/cm³ (X-ray diffraction).", "Measured on TiTe2 (P-3m1): density 6.24 g/cm³.", "Measured on TiTe2 (P-3m1): formation enthalpy -50.9 kcal/mol.", "Measured on TiTe2 (P-3m1): volume 26.76 Å³/atom (diffraction)."], "structure": {"cell": {"a": 3.771, "c": 13.559}, "sites": [["Ti", "2b", "1/3", "2/3", 0], ["Te", "2a", 0, 0, 0.1264], ["Te", "2b", "1/3", "2/3", 0.3745]], "relaxed_in": "r²SCAN+rVV10", "before_relaxation": {"source": "a calculated one from the Open Quantum Materials Database", "space_group": "P6_3mc", "cell": {"a": 3.737, "c": 13.904}, "sites": [["Ti", "2b", "1/3", "2/3", 0], ["Te", "2a", 0, 0, 0.1257], ["Te", "2b", "1/3", "2/3", 0.3751]]}}, "notes_on_the_results": {"notes": ["Through its 6 Te, Ti shares edges with 6 Ti.", "The strongest bonds, judged by their lengths, form layers, and the shortest contact between those is Te–Te at 4.01 Å.", "The crystal lies 7 meV per atom above another structure of this formula, in space group P-3m1. That structure has a formation energy of −0.831 eV per atom and 27.2 Å³ per atom, and is listed with 9 atoms in its primitive cell. On its own mesh of k-points, that structure's gap is zero in r²SCAN+rVV10.", "Weak moments appear on a coarse mesh of k-points, but not on the finest."]}, "run_times": {"relaxation_and_ground_state": ["The learned potential PET-MAD, first guess at the structure, which DFT may not use (6 atoms): 11 s on 4 vCPUs (Intel Xeon).", "r²SCAN+rVV10 single point, 4 runs (6 atoms): from 7 s (300 k-points, light settings) to 14 s (300 k-points, spin-polarised, light settings) on 4 vCPUs (AMD EPYC), summing to 43 s.", "r²SCAN+rVV10 relaxation, 4 runs (6 atoms): from 18 s (676 k-points, 6 steps) to 35 s (676 k-points, spin-polarised, 6 steps) on 16 vCPUs (AMD EPYC), summing to 1.7 min.", "r²SCAN+rVV10 single point with band energies (6 atoms, 363 k-points, bands at 123 k-points): 22 s on 4 vCPUs (AMD EPYC).", "r²SCAN+rVV10 single point with density of states (6 atoms, 192 k-points, 1,536-point k-mesh for the density of states): 18 s on 4 vCPUs (AMD EPYC).", "r²SCAN+rVV10+SOC single point with density of states (6 atoms, 192 k-points, 1,536-point k-mesh for the density of states): 24 s on 16 vCPUs (AMD EPYC).", "Together these used 39 vCPU-minutes."]}}